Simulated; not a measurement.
{"material": "Rh(111) on TiSi(210) (FeB structure)", "family": "metal films on ceramics with which they would react", "design": {"metal": "Rh(111)", "substrate": "TiSi(210)"}, "interface": "Rh(111) on TiSi(210) (FeB structure)", "metal_structure": "fcc", "model": "A clean film on a clean face, at 0 K. It is strained to a common cell with at least six of its atoms to a layer, and never to a smaller one or a multiple of that, even where the two lattices match, so it usually meets the face at many different sites. The work of adhesion is the work to part them, or twice the metal's surface energy if that is less. The contact angle follows from it by the Young–Dupré equation.", "method": "r²SCAN+rVV10 with PAW at 450 eV, in the DFT code. The learned potential PET-MAD searched for the face's reconstruction and the film's placing, and DFT relaxed the lowest that it found, with the ceramic's lower half held and the film's outer layers rigid. There is no dipole correction. Each material's crystal and surface energy, and an insulator's band edges, were calculated once beforehand, and aren't among this design's timed runs.", "check_against_measurements": {"summary": "This method failed its check. On 45 pairs that would react, changes in the work of adhesion were 1.3 J/m² from those of liquid drops, mostly read at second hand, where 0.45 was allowed and predicting none gives 0.94. Under half of the large changes had the right sign. The drops' works were divided by 0.78, for temperature. A real drop lies on the products of its reaction, while this film lies on the unreacted crystal. The angle was not scored, and the height and any barrier are unchecked.", "properties": {}}, "work_of_adhesion_J_per_m2": 4.82, "work_to_part_J_per_m2": 4.82, "work_to_part_before_sides_relax_J_per_m2": 5.18, "work_to_part_by_PET_MAD_J_per_m2": 4.33, "given_back_as_sides_relax_J_per_m2": {"film": 0.24, "ceramic": 0.13}, "contact_angle_degrees": 36, "metal_surface_energy_J_per_m2": 2.67, "ceramic_surface_energy_mean_of_both_faces_J_per_m2": 1.82, "first_layer_above_highest_ceramic_atom_angstrom": 1.69, "first_layer_to_nearest_ceramic_atom": {"Rh–Si": {"least_angstrom": 2.23, "mean_angstrom": 2.42, "film_atoms": 15, "film_atoms_near_the_least": 14, "near_means_within_angstrom": 0.35}, "Rh–Ti": {"least_angstrom": 2.32, "mean_angstrom": 2.64, "film_atoms": 15, "film_atoms_near_the_least": 9, "near_means_within_angstrom": 0.35}}, "in_the_top_angstrom_of_a_cell_of_the_bare_face": "4 Si and 4 Ti", "area_angstrom2": 97.0, "film_principal_strains": [0.0433, -0.0026], "angle_as_laid_between_film_shortest_in_plane_bond_and_face_shortest_repeat_degrees": 13.7, "k_mesh": [3, 3, 1], "crystals": ["TiSi is indexed in Pnma, with a = 6.490 Å, b = 3.627 Å, c = 4.982 Å, as DFT relaxed it. It started from the Materials Project's entry mp-7092, which PET-MAD relaxed first."], "structure_relaxed_by_PET_MAD": {"cell_angstrom": [[-9.734, 0.0, 0.0], [0.0, -9.964, 0.0], [0.0, 0.0, 27.504]], "elements": ["Si", "Si", "Si", "Si", "Ti", "Ti", "Ti", "Ti", "Ti", "Ti", "Ti", "Ti", "Si", "Si", "Si", "Si", "Si", "Si", "Si", "Si", "Ti", "Ti", "Ti", "Ti", "Ti", "Ti", "Ti", "Ti", "Si", "Si", "Si", "Si", "Si", "Si", "Si", "Si", "Ti", "Ti", "Ti", "Ti", "Ti", "Ti", "Ti", "Ti", "Si", "Si", "Si", "Si", "Si", "Si", "Si", "Si", "Ti", "Ti", "Ti", "Ti", "Ti", "Ti", "Ti", "Ti", "Si", "Si", "Si", "Si", "Rh", "Rh", "Rh", "Rh", "Rh", "Rh", "Rh", "Rh", "Rh", "Rh", "Rh", "Rh", "Rh", "Rh", "Rh", "Rh", "Rh", "Rh", "Rh", "Rh", "Rh", "Rh", "Rh", "Rh", "Rh", "Rh", "Rh", "Rh", "Rh", "Rh", "Rh", "Rh", "Rh", "Rh", "Rh", "Rh", "Rh", "Rh", "Rh", "Rh", "Rh", "Rh", "Rh", "Rh", "Rh", "Rh", "Rh", "Rh", "Rh", "Rh", "Rh", "Rh", "Rh", "Rh", "Rh", "Rh", "Rh", "Rh", "Rh", "Rh"], "positions_angstrom": [[-8.055, -4.233, 5.5], [-8.055, -9.215, 5.5], [-3.188, -3.242, 5.5], [-3.188, -8.224, 5.5], [-5.55, -4.381, 5.908], [-5.55, -9.362, 5.908], [-0.683, -3.094, 5.908], [-0.683, -8.076, 5.908], [-7.527, -1.845, 6.324], [-7.527, -6.827, 6.324], [-2.659, -0.648, 6.324], [-2.659, -5.629, 6.324], [-0.09, -0.666, 6.177], [-0.09, -5.647, 6.177], [-4.957, -1.827, 6.176], [-4.957, -6.809, 6.176], [-1.02, -4.307, 8.049], [-1.02, -9.289, 8.049], [-5.888, -3.167, 8.049], [-5.888, -8.148, 8.049], [-3.328, -3.128, 8.169], [-3.328, -8.11, 8.169], [-8.194, -4.345, 8.169], [-8.194, -9.326, 8.169], [-0.454, -1.851, 8.676], [-0.454, -6.833, 8.676], [-5.322, -0.64, 8.676], [-5.322, -5.622, 8.676], [-2.758, -0.722, 8.822], [-2.758, -5.704, 8.822], [-7.625, -1.769, 8.822], [-7.625, -6.751, 8.822], [-8.538, -3.25, 10.468], [-8.542, -8.223, 10.45], [-3.659, -4.227, 10.478], [-3.673, -9.21, 10.447], [-5.995, -3.124, 10.628], [-5.988, -8.092, 10.62], [-1.12, -4.365, 10.666], [-1.122, -9.35, 10.612], [-3.095, -1.839, 11.183], [-3.083, -6.821, 11.167], [-7.984, -0.653, 11.166], [-7.951, -5.644, 11.181], [-5.411, -0.673, 11.182], [-5.39, -5.642, 11.226], [-0.55, -1.865, 11.222], [-0.535, -6.813, 11.22], [-1.43, -3.212, 13.323], [-1.424, -8.178, 13.05], [-6.26, -4.298, 13.056], [-6.317, -9.289, 12.965], [-8.594, -3.122, 13.069], [-8.607, -8.108, 13.023], [-3.741, -4.299, 13.088], [-3.766, -9.297, 13.012], [-5.822, -1.856, 13.34], [-5.69, -6.914, 13.377], [-0.915, -0.632, 13.317], [-0.77, -5.693, 13.431], [-3.301, -1.673, 13.727], [-3.19, -6.79, 13.734], [-8.163, -0.592, 13.743], [-7.973, -5.7, 13.763], [-12.673, -2.943, 15.532], [-10.066, -2.173, 15.27], [-17.141, -1.655, 15.546], [-14.653, -0.775, 15.347], [-13.429, -5.439, 15.516], [-10.809, -4.761, 15.557], [-8.202, -4.133, 15.494], [-15.268, -3.544, 15.283], [-14.058, -8.136, 15.387], [-11.41, -7.481, 15.4], [-8.893, -6.869, 15.489], [-16.023, -6.11, 15.552], [-12.082, -0.134, 15.364], [-9.516, -9.438, 15.366], [-16.644, -8.797, 15.239], [-14.248, -2.377, 17.646], [-11.642, -1.71, 17.668], [-9.059, -1.058, 17.654], [-16.185, -0.388, 17.65], [-14.901, -5.051, 17.71], [-12.311, -4.421, 17.747], [-9.689, -3.702, 17.706], [-16.818, -3.105, 17.714], [-15.554, -7.729, 17.652], [-12.944, -7.078, 17.667], [-10.365, -6.391, 17.689], [-17.521, -5.734, 17.724], [-13.598, -9.686, 17.693], [-10.998, -9.051, 17.648], [-8.388, -8.393, 17.673], [-15.751, -1.933, 19.817], [-13.156, -1.269, 19.817], [-10.56, -0.605, 19.817], [-7.964, 0.059, 19.817], [-16.4, -4.59, 19.817], [-13.804, -3.926, 19.817], [-11.209, -3.262, 19.817], [-8.613, -2.598, 19.817], [-17.049, -7.247, 19.817], [-14.453, -6.583, 19.817], [-11.858, -5.919, 19.817], [-9.262, -5.254, 19.817], [-15.102, -9.24, 19.817], [-12.507, -8.576, 19.817], [-9.911, -7.912, 19.817], [-12.723, -2.819, 22.004], [-10.127, -2.155, 22.004], [-17.266, -1.49, 22.004], [-14.67, -0.826, 22.004], [-13.372, -5.476, 22.004], [-10.776, -4.812, 22.004], [-8.18, -4.148, 22.004], [-15.319, -3.483, 22.004], [-14.021, -8.133, 22.004], [-11.425, -7.469, 22.004], [-8.829, -6.804, 22.004], [-15.968, -6.14, 22.004], [-12.074, -0.162, 22.004], [-9.478, -9.461, 22.004], [-16.617, -8.797, 22.004]]}, "structure_relaxed_by_DFT": {"cell_angstrom": [[-9.734, 0.0, 0.0], [0.0, -9.964, 0.0], [0.0, 0.0, 27.504]], "elements": ["Si", "Si", "Si", "Si", "Ti", "Ti", "Ti", "Ti", "Ti", "Ti", "Ti", "Ti", "Si", "Si", "Si", "Si", "Si", "Si", "Si", "Si", "Ti", "Ti", "Ti", "Ti", "Ti", "Ti", "Ti", "Ti", "Si", "Si", "Si", "Si", "Si", "Si", "Si", "Si", "Ti", "Ti", "Ti", "Ti", "Ti", "Ti", "Ti", "Ti", "Si", "Si", "Si", "Si", "Si", "Si", "Si", "Si", "Ti", "Ti", "Ti", "Ti", "Ti", "Ti", "Ti", "Ti", "Si", "Si", "Si", "Si", "Rh", "Rh", "Rh", "Rh", "Rh", "Rh", "Rh", "Rh", "Rh", "Rh", "Rh", "Rh", "Rh", "Rh", "Rh", "Rh", "Rh", "Rh", "Rh", "Rh", "Rh", "Rh", "Rh", "Rh", "Rh", "Rh", "Rh", "Rh", "Rh", "Rh", "Rh", "Rh", "Rh", "Rh", "Rh", "Rh", "Rh", "Rh", "Rh", "Rh", "Rh", "Rh", "Rh", "Rh", "Rh", "Rh", "Rh", "Rh", "Rh", "Rh", "Rh", "Rh", "Rh", "Rh", "Rh", "Rh", "Rh", "Rh", "Rh", "Rh"], "positions_angstrom": [[-8.055, -4.233, 5.5], [-8.055, -9.215, 5.5], [-3.188, -3.242, 5.5], [-3.188, -8.224, 5.5], [-5.55, -4.381, 5.908], [-5.55, -9.362, 5.908], [-0.683, -3.094, 5.908], [-0.683, -8.076, 5.908], [-7.527, -1.845, 6.324], [-7.527, -6.827, 6.324], [-2.659, -0.648, 6.324], [-2.659, -5.629, 6.324], [-0.09, -0.666, 6.177], [-0.09, -5.647, 6.177], [-4.957, -1.827, 6.176], [-4.957, -6.809, 6.176], [-1.02, -4.307, 8.049], [-1.02, -9.289, 8.049], [-5.888, -3.167, 8.049], [-5.888, -8.148, 8.049], [-3.328, -3.128, 8.169], [-3.328, -8.11, 8.169], [-8.194, -4.345, 8.169], [-8.194, -9.326, 8.169], [-0.454, -1.851, 8.676], [-0.454, -6.833, 8.676], [-5.322, -0.64, 8.676], [-5.322, -5.622, 8.676], [-2.758, -0.722, 8.822], [-2.758, -5.704, 8.822], [-7.625, -1.769, 8.822], [-7.625, -6.751, 8.822], [-8.552, -3.241, 10.469], [-8.553, -8.213, 10.448], [-3.673, -4.231, 10.476], [-3.682, -9.215, 10.444], [-6.01, -3.117, 10.641], [-5.997, -8.083, 10.618], [-1.138, -4.348, 10.681], [-1.132, -9.346, 10.616], [-3.121, -1.839, 11.162], [-3.106, -6.819, 11.146], [-8.001, -0.643, 11.148], [-7.963, -5.636, 11.162], [-5.422, -0.672, 11.17], [-5.398, -5.64, 11.223], [-0.564, -1.853, 11.219], [-0.544, -6.795, 11.192], [-1.44, -3.181, 13.227], [-1.47, -8.157, 12.96], [-6.289, -4.295, 13.035], [-6.36, -9.28, 12.909], [-8.617, -3.103, 13.059], [-8.66, -8.092, 13.013], [-3.759, -4.289, 13.086], [-3.807, -9.3, 13.0], [-5.844, -1.843, 13.308], [-5.727, -6.907, 13.348], [-0.951, -0.61, 13.296], [-0.814, -5.667, 13.372], [-3.325, -1.68, 13.684], [-3.227, -6.785, 13.692], [-8.201, -0.585, 13.703], [-8.014, -5.712, 13.711], [-12.724, -2.951, 15.511], [-10.11, -2.186, 15.272], [-17.198, -1.662, 15.515], [-14.676, -0.828, 15.378], [-13.481, -5.462, 15.482], [-10.86, -4.77, 15.489], [-8.234, -4.162, 15.461], [-15.322, -3.54, 15.272], [-14.085, -8.168, 15.388], [-11.433, -7.523, 15.327], [-8.91, -6.886, 15.463], [-16.062, -6.124, 15.523], [-12.11, -0.185, 15.403], [-9.552, -9.477, 15.394], [-16.675, -8.822, 15.183], [-14.264, -2.398, 17.626], [-11.659, -1.726, 17.642], [-9.075, -1.07, 17.626], [-16.197, -0.404, 17.618], [-14.923, -5.07, 17.663], [-12.329, -4.437, 17.695], [-9.713, -3.734, 17.656], [-16.847, -3.116, 17.661], [-15.578, -7.724, 17.621], [-12.957, -7.085, 17.628], [-10.391, -6.378, 17.636], [-17.536, -5.749, 17.695], [-13.62, -9.684, 17.657], [-11.018, -9.055, 17.621], [-8.406, -8.388, 17.633], [-15.77, -1.939, 19.766], [-13.174, -1.274, 19.766], [-10.579, -0.61, 19.766], [-7.983, 0.054, 19.766], [-16.419, -4.596, 19.766], [-13.823, -3.931, 19.766], [-11.228, -3.267, 19.766], [-8.632, -2.603, 19.766], [-17.068, -7.252, 19.766], [-14.472, -6.588, 19.766], [-11.876, -5.924, 19.766], [-9.281, -5.26, 19.766], [-15.121, -9.245, 19.766], [-12.526, -8.581, 19.766], [-9.93, -7.917, 19.766], [-12.742, -2.824, 21.953], [-10.146, -2.16, 21.953], [-17.284, -1.496, 21.953], [-14.689, -0.832, 21.953], [-13.391, -5.481, 21.953], [-10.795, -4.817, 21.953], [-8.199, -4.153, 21.953], [-15.338, -3.489, 21.953], [-14.04, -8.138, 21.953], [-11.444, -7.474, 21.953], [-8.848, -6.81, 21.953], [-15.986, -6.146, 21.953], [-12.093, -0.167, 21.953], [-9.497, -9.467, 21.953], [-16.636, -8.802, 21.953]]}, "notes_on_the_results": {"warnings": ["The ceramic itself would cleave for less than the work of adhesion, at 3.64 J/m².", "By PET-MAD's energies of known phases, these two would react, by 0.52 eV an atom. This is their contact before any new phase has grown."]}, "run_times": ["search of a film's placings with PET-MAD (124 atoms): 74 s on 16 vCPUs (Intel Xeon).", "r²SCAN+rVV10 relaxation of a slab, 5 runs (60 to 124 atoms): 86 to 254 s each on 16 vCPUs (AMD EPYC, Intel Xeon)."]}